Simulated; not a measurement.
{"formula": "Rb2U2SnSe6", "space_group": "C2/m", "property": "Mössbauer parameters", "of": {"nucleus": "119Sn"}, "method": {"name": "r²SCAN+rVV10", "program": "dft", "known_error": "In our tests its isomer shifts missed 27 measured ones by 0.12 mm/s on average, and its splittings were typically a quarter off, and too large for tin(II)."}, "notes": ["The parameters are for atoms at rest. Velocities are for the γ ray of 23.87 keV. The splitting has the sign of eQVzz, for the excited level's tabulated quadrupole moment Q of −132 mb (Stone, IAEA, INDC(NDS)-0833, 2021).", "The hyperfine field rests on the calculated magnetic order, leaves out its orbital and dipolar parts, and isn't given as a value. At Sb in Pd₂MnSb it was 15% too large (Phys. Rev. C 13, OSTI 7362589).", "The isomer shift is against CaSnO₃ or SnO₂, from the density at the nucleus by a straight line that is fitted to the measured shifts of 27 sites. How well it ranks similar crystals hasn't been tested.", "Spin–orbit coupling is left out, which can move the gradients at and beside U and Sn. In our tests it moved some heavy elements' by next to nothing, and Bi's in Bi₂Se₃ by over half.", "The gradients are those of the magnetic state, whose order, uneven filling of the orbitals or slight distortion can give a site a gradient or an asymmetry that the structure's symmetry forbids.", "The remaining notes are on the crystal's structure and ground state.", "A partly filled 5f shell has several states in r²SCAN, and a calculation can end in one that is up to 0.1 eV per atom above the lowest, with another gap and another ranking of the magnetic orders.", "The ground state's moments on uranium are the spins alone, without the orbital moments that spin–orbit coupling brings. The real moments on uranium, and their order, may be quite different, or they may vanish.", "r²SCAN puts the filled 5f levels of uranium too high and the empty ones too low, which can close a gap, and then makes its magnetic order unreliable.", "The ground state's two gaps alone don't show whether spin–orbit coupling has inverted the bands.", "r²SCAN+rVV10 can give a metal moments that are too large, or that the real one lacks, and can choose the wrong order."], "caution": "The crystal's structure or ground state is in some doubt; see the notes after the results.", "structure": {"cell": {"a": 7.323, "b": 12.722, "c": 8.271, "beta": 106.04}, "sites": [["Rb", "4g", 0, 0.159, 0], ["U", "4h", 0, 0.3339, 0.5], ["Sn", "2c", 0, 0, 0.5], ["Se", "4i", 0.2906, 0, 0.3039], ["Se", "8j", 0.2357, 0.1758, 0.6949]], "relaxed_in": "r²SCAN+rVV10", "starting_structure": "a calculated one from the Alexandria database"}, "values": {"sites": {"Sn": {"isomer_shift_mm_per_s": 3.88, "quadrupole_splitting_mm_per_s": 0.17, "Vzz_1e21_V_per_m2": -2.01, "asymmetry": 0.34, "Vzz_axis": "at 32° to its shortest bond (to Se)", "contact_hyperfine_field_T": null}}}, "ground_state": {"method": "r²SCAN+rVV10", "program": "dft", "energy_above_hull_meV_per_atom": 1, "magnetic_order": "ferromagnetic", "kind_of_order_is_decided_in_this_method": false}, "notes_on_the_results": {"notes": ["At Sn the calculation gives a contact hyperfine field of −33.3 T, counted as positive along the crystal's net spin moment.", "By Löwdin's projections, Sn's valence shell holds 1.91 s and 1.66 p electrons, of which the p orbital along the axis of Vzz holds 0.58 electrons, and the two across it 0.54 each on average. These counts move charge from anions to cations, so they compare only between sites with like neighbours, and to about 0.03 electron. In our tests an imbalance of under 0.2 electron followed the gradient poorly. In a few test crystals an s electron was worth about +3.6 mm/s of shift, and a p electron −0.4.", "The remaining notes are on the crystal's structure and ground state.", "The magnetic order is undecided, since the lowest states are too close to rank with confidence."]}, "run_times": {"this_property": ["r²SCAN+rVV10 single point with electric field gradients, 2 runs (11 atoms, spin-polarised): 1.8 min (240 k-points) and 2.9 min (567 k-points) on 16 vCPUs (Intel Xeon).", "r²SCAN+rVV10 single point (11 atoms, 240 k-points, spin-polarised): 97 s on 16 vCPUs (Intel Xeon).", "Together these used 1.7 vCPU-hours."]}}